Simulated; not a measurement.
{"formula": "MnIrAsO6", "space_group": "P-31c", "property": "electric field gradients and quadrupole couplings", "method": {"name": "r²SCAN+U (U = 1.7 eV on Mn)", "program": "dft", "known_error": "These runs use the DFT code's usual PAW data, as the ground state did."}, "notes": ["The gradients are for atoms at rest. Vzz is the tensor's principal value of largest size. A coupling is the size of eQVzz/h, for the isotope's tabulated quadrupole moment Q (Stone, IAEA, INDC(NDS)-0833, 2021).", "Spin–orbit coupling is left out, which can move the gradients at and beside Ir. In our tests it moved some heavy elements' by next to nothing, and Bi's in Bi₂Se₃ by over half.", "The gradients are those of the magnetic state, whose order, uneven filling of the orbitals or slight distortion can give a site a gradient or an asymmetry that the structure's symmetry forbids. Where it makes a site's atoms differ, the largest is given. An NQR line leaves out the hyperfine field of that order, which would split it.", "The gradient at Ir depends on how its open d shell is filled, which spin–orbit coupling, left out here, can change. In our tests on four salts of Fe with nearly degenerate d orbitals, the splittings were mostly 1.6 to 3 times too large.", "The remaining notes are on the crystal's structure and ground state.", "The magnetic orders were compared without spin–orbit coupling, which is strong on Ir, and can change which is lowest.", "r²SCAN+U can choose the wrong magnetic order, or give one to a crystal that really has none."], "caution": "Some of these results are doubtful; see the notes after them.", "values": {"sites": {"Mn": {"Vzz_1e21_V_per_m2": -0.27, "asymmetry": 0.0, "isotope": "55Mn", "quadrupole_coupling_size_MHz": 2.18, "highest_NQR_line_MHz": 0.653}, "Ir": {"Vzz_1e21_V_per_m2": 1.0, "asymmetry": 0.0, "Vzz_axis": "along c", "isotope": "191Ir", "quadrupole_coupling_size_MHz": 19.8, "highest_NQR_line_MHz": 9.88}, "As": {"Vzz_1e21_V_per_m2": 2.61, "asymmetry": 0.0, "isotope": "75As", "quadrupole_coupling_size_MHz": 19.6, "highest_NQR_line_MHz": 9.82}, "O": {"Vzz_1e21_V_per_m2": -10.4, "asymmetry": 0.45, "isotope": "17O", "quadrupole_coupling_size_MHz": 6.42, "highest_NQR_line_MHz": 1.86}}}, "structure": {"cell": {"a": 4.996, "c": 8.939}, "sites": [["Mn", "2b", 0, 0, 0], ["Ir", "2c", "1/3", "2/3", 0.25], ["As", "2d", "2/3", "1/3", 0.25], ["O", "12i", 0.0168, 0.3658, 0.636]], "relaxed_in": "r²SCAN+U (U = 1.7 eV on Mn)", "starting_structure": "a calculated one from the Alexandria database"}, "ground_state": {"method": "r²SCAN+U", "program": "dft", "energy_above_hull_meV_per_atom": 78, "magnetic_order": "ferrimagnetic"}, "notes_on_the_results": {"notes": ["At Ir, a coarser mesh of k-points changes the gradient by 5%.", "By Löwdin's projections in the DFT code, Ir's d orbitals hold 6.83 electrons, and dxy + dx²−y² − (dxz + dyz)/2 − dz² is −0.16, with z along the axis of Vzz. These counts move charge from anions to cations, so they compare only between sites with like neighbours, and to about 0.03 electron. A positive imbalance makes Vzz more positive, but uneven p orbitals, which aren't counted, often outweigh it.", "The gradient at Ir is less sure than the known error says.", "At Mn, As and O, a coarser mesh of k-points may change the gradient by up to a quarter, or by 0.04 × 10²¹ V/m² where it is small.", "The remaining notes are on the crystal's structure and ground state.", "The electrons with a U may settle in several states, and this is the lowest that a search found in this cell.", "The crystal comes out as a metal with its U, which suits insulators: a U favours moments, and an order of charges or orbitals that would open a gap can be missed.", "We don't give the band gap with spin–orbit coupling, which is in doubt."]}, "run_times": {"this_property": ["r²SCAN+U single point with electric field gradients (18 atoms, 1,183 k-points, spin-polarised): 1.9 min on 16 vCPUs (Intel Xeon).", "r²SCAN+U single point with electric field gradients on a coarser k-mesh as a check (18 atoms, 600 k-points, spin-polarised): 2.7 min on 4 vCPUs (Intel Xeon).", "r²SCAN+U single point (18 atoms, 600 k-points, spin-polarised): 37 s on 16 vCPUs (AMD EPYC).", "Together these used 51 vCPU-minutes."]}}